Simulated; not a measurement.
{"formula": "Pa2N2Po", "space_group": "I4/mmm", "property": "electric field gradients and quadrupole couplings", "method": {"name": "r²SCAN", "program": "dft", "known_error": "In our tests on 74 crystals, none a known magnet or with a U, 83 quadrupole couplings lay typically 10% from the measured ones, but small ones can be far off, and in four salts with nearly degenerate d orbitals Fe's Mössbauer splittings were mostly 1.6 to 3 times too large."}, "notes": ["The gradients are for atoms at rest. Vzz is the tensor's principal value of largest size. A coupling is the size of eQVzz/h, for the isotope's tabulated quadrupole moment Q (Stone, IAEA, INDC(NDS)-0833, 2021).", "Spin–orbit coupling is left out, which can move the gradients at and beside Pa and Po. In our tests it moved some heavy elements' by next to nothing, and Bi's in Bi₂Se₃ by over half.", "We haven't compared a gradient at Po with measurement, so the known error doesn't cover it.", "The gradients are those of the magnetic state, whose order, uneven filling of the orbitals or slight distortion can give a site a gradient or an asymmetry that the structure's symmetry forbids. Where it makes a site's atoms differ, the largest is given. An NQR line leaves out the hyperfine field of that order, which would split it.", "The remaining notes are on the crystal's structure and ground state.", "Nearly all the compounds of Po from which the hull is built are copies of like elements' compounds, so a missing competing phase is likelier than usual.", "Few compounds of Pa have been made, so a missing competing phase is likelier than usual.", "A partly filled 5f shell has several states in r²SCAN, and a calculation can end in one that is up to 0.1 eV per atom above the lowest, with another gap and another ranking of the magnetic orders. In our tests, r²SCAN's volumes for metals with moments on uranium, plutonium or americium ran from 6% too small to 15% too large.", "The ground state's moments on protactinium are the spins alone, without the orbital moments that spin–orbit coupling brings. The real moments on protactinium, and their order, may be quite different, and in many such metals they vanish.", "DFT can miss strong correlation in the 5f bands of protactinium, so the real states at the Fermi level may be quite different.", "r²SCAN can give a metal moments that are too large, or that the real one lacks, and can choose the wrong order."], "caution": "Some of these results are doubtful; see the notes after them.", "structure": {"cell": {"a": 3.984, "c": 12.865}, "sites": [["Pa", "4e", 0, 0, 0.34], ["N", "4d", 0, 0.5, 0.25], ["Po", "2a", 0, 0, 0]], "relaxed_in": "r²SCAN", "starting_structure": "a calculated one, made by putting other elements into a structure from the Materials Project or the Crystallography Open Database, with its cell estimated from like compounds, by learned potentials and a fit to DFT's volumes"}, "values": {"sites": {"Pa": {"Vzz_1e21_V_per_m2": null}, "N": {"Vzz_1e21_V_per_m2": 0.34, "asymmetry": 0.0, "Vzz_axis": "along c", "isotope": "14N", "quadrupole_coupling_size_MHz": 0.167, "highest_NQR_line_MHz": 0.125}, "Po": {"Vzz_1e21_V_per_m2": 0.6, "asymmetry": 0.0}}}, "ground_state": {"method": "r²SCAN", "program": "dft", "energy_above_hull_meV_per_atom": 0, "magnetic_order": "ferromagnetic", "kind_of_order_is_decided_in_this_method": false}, "notes_on_the_results": {"notes": ["In 10²¹ V/m², Vzz comes out as +9.79 (asymmetry 0.00) at Pa. That isn't given as a value, since the f shell may be partly filled, and this calculation can't be relied on for which of its orbitals are filled.", "By Löwdin's projections, N's p orbital along the axis of Vzz holds 1.34 electrons, and the two across it 1.32 each on average. These counts move charge from anions to cations, so they compare only between sites with like neighbours, and to about 0.03 electron. In our tests an imbalance of under 0.2 electron followed the gradient poorly.", "At Po, a coarser mesh of k-points may change the gradient by up to a quarter, or by 0.04 × 10²¹ V/m² where it is small.", "The remaining notes are on the crystal's structure and ground state.", "The magnetic order is undecided, since the lowest states are too close to rank with confidence.", "Spin–orbit coupling takes the ground state's density of states at the Fermi level from 0.83 to 1.10 per eV per atom. So large a change may come from a sharp peak, and is then unreliable."]}, "run_times": {"this_property": ["r²SCAN single point with electric field gradients (5 atoms, 3,969 k-points, spin-polarised): 71 s on 16 vCPUs (Intel Xeon).", "r²SCAN single point with electric field gradients (5 atoms, 1,944 k-points, spin-polarised): 57 s on 4 vCPUs (AMD EPYC).", "r²SCAN single point (5 atoms, 972 k-points, spin-polarised): 30 s on 4 vCPUs (AMD EPYC).", "Together these used 25 vCPU-minutes."]}}